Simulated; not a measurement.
{"formula": "Fe(C4H4N8)(SCN)2·2H2O", "space_group": "P-1", "property": "lattice thermal conductivity", "of": {"temperature_K": 300}, "method": {"name": "the phonons' Boltzmann equation with three-phonon, four-phonon and isotope scattering, and wave-like tunnelling between branches, on forces from r²SCAN+rVV10", "program": "The DFT code, phono3py 4.13 and FourPhonon 1.3, with our own scripts for the force constants", "known_error": "In our tests near 300 K, some in PBEsol, crystals that were too anharmonic for this method or had imaginary modes came out at 0.3 to 4 times the measured value."}, "notes": ["An element's sites are numbered in the order in which the structure lists them.", "Wavevectors q are in the reciprocal axes of the conventional cell."], "caution": "Some of these results are doubtful; see the notes after them.", "values": {"conductivity_W_per_m_K": null}, "structure": {"cell": {"a": 5.861, "b": 6.671, "c": 8.668, "alpha": 84.17, "beta": 82.53, "gamma": 70.99}, "sites": [["Fe", "1a", 0, 0, 0], ["C", "2i", 0.0681, 0.7643, 0.7222], ["C", "2i", 0.2396, 0.3575, 0.2497], ["C", "2i", 0.3174, 0.1649, 0.7449], ["O", "2i", 0.3054, 0.7701, 0.041], ["N", "2i", 0.0369, 0.353, 0.3462], ["N", "2i", 0.0559, 0.5608, 0.5139], ["N", "2i", 0.0624, 0.1729, 0.1467], ["N", "2i", 0.1742, 0.1158, 0.835], ["N", "2i", 0.2575, 0.249, 0.1295], ["H", "2i", 0.2295, 0.7998, 0.6717], ["H", "2i", 0.3614, 0.4392, 0.2735], ["H", "2i", 0.3279, 0.764, 0.1518], ["H", "2i", 0.4574, 0.7881, 0.9863], ["S", "2i", 0.4784, 0.7643, 0.3735]], "relaxed_in": "r²SCAN+rVV10", "starting_structure": "a measured one from the Crystallography Open Database"}, "ground_state": {"method": "r²SCAN+rVV10", "program": "dft", "energy_above_hull_meV_per_atom": 336, "magnetic_order": "none", "kind_of_order_is_decided_in_this_method": false}, "notes_on_the_results": {"notes": ["The conductivity isn't settled, since the calculation gives its phonons a mean width of 8.0% of their frequencies, which is too wide for the method, whose limit is 8%. That width may be the method's error, since the crystal has stiff bonds, with phonons up to 3416 cm⁻¹, and where such bonds swing, as in a molecular ion, this method can overstate four-phonon scattering. Without four-phonon scattering, whose calculated rates are unsure once they are so high, the mean width would be 1.6%. The fitted force constants give no imaginary phonon.", "Much of the heat would pass by tunnelling between modes, which this method overestimates in a crystal of weakly bound layers, chains or molecules. The solution itself came to 2.11 W/(m K), as a mean over directions. That and the figures below may be far off, and count as no values. In our tests, crystals that were too anharmonic mostly came out at 0.4 to 0.9 times their measured conductivities, but CuI at 4 times. The force constants were fitted to the forces in 142 randomly displaced supercells, with Born charges found by perturbation theory with r²SCAN.", "By direction, the solution came to 1.89 W/(m K) along a, 2.08 along b and 2.95 along c, and its principal values are 0.72, 1.93 and 3.68. The lowest lies 33° from the normal to a and c. The lowest isn't settled, since much of it is tunnelling between modes, which this method overestimates across weakly bound layers or chains. The middle principal value, 1.93, may be too high, since 36% of it is tunnelling between modes, which this method overestimates across weakly bound chains or molecules.", "The heat capacity is 1.78 MJ/(m³ K). In displacements as large as classical thermal motion's, the cubic forces are 13% of the harmonic ones. The strongest bonds set that figure, which says little of a loosely held atom. Over all the modes, most of which carry little heat, the phonons' widths are on average 8.0% of their frequencies, and would be 1.6% without four-phonon scattering. Four-phonon collisions make 34% of the scattering of those that carry the heat.", "Half of the heat is carried by phonons below 74 cm⁻¹, and nine tenths below 223, in a spectrum that reaches 3416 and whose widest gap runs from 2147 to 3225. Half is carried by free paths of over 5.4 nm, in modes that hold 2.4% of the heat capacity. Half is carried by phonons that are faster than 2.9 km/s, and half by those that live longer than 1.7 ps. These medians follow whichever modes still carry the heat, so more scattering can raise them.", "By frequency, in steps of 25 cm⁻¹ from zero, the shares of the heat are 9, 22, 19, 9, 4, 2, 7, 5, 12 and 5%, with 5% above 250. By branch, counted from the lowest at each wavevector, the first 6 carry 14, 19, 13, 9, 4 and 3%, and the other 81 together 40%.", "These are the 8 modes with the largest shares of the heat on this mesh of 175 wavevectors, each with its number of equivalent wavevectors, its frequency, speed and lifetime, and their joint share: branch 2 at q = (0, 0, 1/5), ×2, 28 cm⁻¹, 4.5 km/s, 11 ps, 3.6%; branch 2 at q = (0, 1/5, 0), ×2, 29 cm⁻¹, 3.7 km/s, 12 ps, 3.4%; branch 3 at q = (1/7, 0, 0), ×2, 39 cm⁻¹, 5.0 km/s, 6.8 ps, 2.8%; branch 4 at q = (0, 1/5, −2/5), ×2, 71 cm⁻¹, 6.1 km/s, 4.2 ps, 1.9%; branch 2 at q = (0, 1/5, 1/5), ×2, 34 cm⁻¹, 3.3 km/s, 10.0 ps, 1.9%; branch 1 at q = (0, 0, 1/5), ×2, 17 cm⁻¹, 2.5 km/s, 17 ps, 1.6%; branch 3 at q = (0, 1/5, −1/5), ×2, 46 cm⁻¹, 4.0 km/s, 6.1 ps, 1.6%; branch 2 at q = (1/7, 1/5, 1/5), ×2, 39 cm⁻¹, 3.5 km/s, 6.3 ps, 1.3%. The modes nearest Γ also stand for the longer waves that the mesh misses, so their shares, and those of the lowest frequencies, depend on the mesh. The four-phonon rates are sampled at random, so the lifetime and share of a mode that is scattered mostly that way can be far off.", "It would be 61% higher without four-phonon scattering, the same with one isotope of each element, and the same by relaxation times. Tunnelling between modes gives 28% of it, or 0.59 W/(m K), which is left out of the shares of the heat above. Our own correction for the longest sound waves, which phono3py's mesh samples poorly, gives 9% of the conductivity. In grains of 100 nm, whose walls scatter every phonon, it is 1.93 W/(m K), or 91% as much. That includes 0.60 W/(m K) of tunnelling, which was calculated again with the walls' scattering added to the modes' widths. Of the heat in those grains, tunnelling aside, half is carried below 85 cm⁻¹ and nine tenths below 226, and the lowest three branches carry 41%. Tunnelling isn't calculated again for the mean values without four-phonon scattering and with one isotope of each element, but is held at 0.59 W/(m K).", "By the fitted force constants, the lowest optical mode at Γ is 61 cm⁻¹, with 43% of its kinetic energy on S, 26% on N and 21% on C; and the lowest mode of the waves that double the cell, at q = (0, 0, 1/2), is 36 cm⁻¹, with 36% of its kinetic energy on N (11% on N4 and 11% on N3), 25% on Fe, 16% on C and 14% on O. Under 40 cm⁻¹ the fit can be off by tens of cm⁻¹, and can hide a weak instability. A mode can be low because its atoms are heavy, so these shares needn't show which atom is held most loosely.", "At 300 K its phonons are strongly damped. Heat then also shifts their frequencies, which is left out, and can change the value by a third or more. The widths and the four-phonon share may be too high, and the conductivity too low, since the crystal has stiff bonds, with phonons up to 3416 cm⁻¹, and where such bonds swing, as in a molecular ion, this method can overstate four-phonon scattering. Hydrogen's zero-point motion is large, and its effect on the force constants is left out. In our test, r²SCAN gave LiH 1.5 times its measured conductivity, and NaH 3 times a pressed pellet's.", "A separate calculation of its harmonic spectrum, by frozen waves, found no imaginary mode at its own wavevectors.", "The remaining notes are on the crystal's structure and ground state.", "Its volume ends 8% smaller than in the measured structure from which it began. The calculation leaves out thermal and zero-point expansion.", "An atom of Fe has a shortest bond of 1.90 Å, against 2.11 in the starting structure. So it may have ended in a lower spin state than the real crystal's, and then the structure, moments and gap aren't the real one's.", "With one of its ions in another spin state, the crystal lies about as low, and the real one may be in that state.", "At its size, the gap in r²SCAN+rVV10 is typically 20 to 40% too narrow, by our tests, and can be under half the real one."]}, "run_times": {"this_property": ["Drawing of randomly displaced supercells: 4 s on 4 vCPUs (AMD EPYC).", "r²SCAN+rVV10 single point, 146 runs: from 6 s (87 atoms, 2×2×2 k-mesh) to 53 s (145 atoms, 2×2×2 k-mesh) on 16 vCPUs, summing to 50 min.", "r²SCAN DFPT permittivity and Born charges with their ground state (29 atoms, 140 k-points, further k-points of its own for the field's response): 20 s on 16 vCPUs (AMD EPYC).", "phono3py and FourPhonon, phonon Boltzmann transport with three-phonon scattering and randomly sampled four-phonon processes, after a fit of force constants to given forces (29 atoms, 175 three-phonon q-points): 29 min on 32 vCPUs (Intel Xeon).", "Together these used 29 vCPU-hours."]}}